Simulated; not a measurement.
{"formula": "Pt12AgGa3", "space_group": "P4/mmm", "property": "electric field gradients and quadrupole couplings", "method": {"name": "r²SCAN", "program": "our DFT code", "known_error": "In our tests on 74 crystals, 83 quadrupole couplings of various elements lay typically 10% from the measured ones, and within 25% four times in five, though small ones can be far off."}, "notes": ["The gradients are for atoms at rest. Vzz is the tensor's principal value of largest size. A coupling is the size of eQVzz/h, for the isotope's tabulated quadrupole moment Q (Stone, IAEA, INDC(NDS)-0833, 2021). A site's number counts its element's sites in the structure's order. The gradients are calculated with harder PAW data than usual, which can change the gradients at elements other than Pt by about a tenth.", "Spin–orbit coupling is left out, which can move the gradients at and beside Pt. In our tests it moved some heavy elements' by next to nothing, and Bi's in Bi₂Se₃ by over half."], "caution": "Some of these results are doubtful; see the notes after them.", "values": {"sites": {"Ag": {"Vzz_1e21_V_per_m2": 0.76, "asymmetry": 0.0}, "Ga1": {"Vzz_1e21_V_per_m2": -0.09, "asymmetry": 0.0, "isotope": "69Ga", "quadrupole_coupling_size_MHz": 0.383, "highest_NQR_line_MHz": 0.192}, "Ga2": {"Vzz_1e21_V_per_m2": -0.65, "asymmetry": 0.0, "isotope": "69Ga", "quadrupole_coupling_size_MHz": 2.68, "highest_NQR_line_MHz": 1.34}}}, "structure": {"cell": {"a": 3.928, "c": 15.678}, "sites": [["Pt", "1a", 0, 0, 0], ["Pt", "1b", 0, 0, 0.5], ["Pt", "2g", 0, 0, 0.2533], ["Pt", "4i", 0, 0.5, 0.1304], ["Pt", "4i", 0, 0.5, 0.3759], ["Ag", "1c", 0.5, 0.5, 0], ["Ga", "1d", 0.5, 0.5, 0.5], ["Ga", "2h", 0.5, 0.5, 0.2505]], "relaxed_in": "r²SCAN", "starting_structure": "a calculated one from the Alexandria database"}, "ground_state": {"method": "r²SCAN", "program": "our DFT code", "energy_above_hull_meV_per_atom": 43, "magnetic_order": "none"}, "notes_on_the_results": {"notes": ["At Pt1, a coarser mesh of k-points changes the gradient by 9%.", "By Löwdin's projections, Pt2's d orbitals hold 8.95 electrons, and dxy + dx²−y² − (dxz + dyz)/2 − dz² is +0.05, with z along the axis of Vzz; Pt3's d orbitals hold 8.95 electrons, and dxy + dx²−y² − (dxz + dyz)/2 − dz² is +0.06, with z along the axis of Vzz; Pt5's d orbitals hold 8.95 electrons, and dxy + dx²−y² − (dxz + dyz)/2 − dz² is +0.06, with z along the axis of Vzz. These counts move charge from anions to cations, so they compare only between sites with like neighbours, and to about 0.03 electron. A positive imbalance makes Vzz more positive, but uneven p orbitals, which aren't counted, often outweigh it.", "The gradient at Pt1, Pt2, Pt3, Pt4 and Pt5 is what is left of large parts that cancel. In our repeats of gradients over 0.3 × 10²¹ V/m² that passed our other checks, our DFT code's and VASP's sizes differed by over a quarter at 3 of 36 sites of Pd and 12 of 55 of Pt.", "At Ag, Ga1 and Ga2, a coarser mesh of k-points may change the gradient by up to a quarter, or by 0.04 × 10²¹ V/m² where it is small."]}, "run_times": {"this_property": ["Our DFT code, r²SCAN single point with electric field gradients (16 atoms, 768 k-points, 800 eV cutoff): 1.7 min on 16 vCPUs (Intel Xeon).", "Our DFT code, r²SCAN single point with electric field gradients (16 atoms, 392 k-points, 800 eV cutoff): 3.3 min on 4 vCPUs (Intel Xeon).", "Our DFT code, r²SCAN single point (16 atoms, 864 k-points): 55 s on 16 vCPUs (Intel Xeon).", "Together these used 55 vCPU-minutes."]}}